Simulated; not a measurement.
{"formula": "Na4LiCe3S8", "space_group": "R-3m", "property": "plasma frequency and Fermi velocity", "method": {"name": "r²SCAN", "program": "The DFT code and BoltzTraP2 26.3.1", "known_error": "In our tests on 28 metals, its plasma frequencies missed the measured ones by 13% in the median and were mostly too high, most of all in the magnets Fe and FeSn, at 1.7 and 2.6 times the measured."}, "notes": ["BoltzTraP2 interpolated the bands from 189 irreducible k-points. The sums over the Fermi surface are at 300 K, without spin–orbit coupling. The plasma frequency is Drude's, unscreened. All electrons are taken to have one mean free path λ, which isn't calculated. Correlations that make electrons heavier are left out.", "These are the figures of the magnetic order that is given, and can change much with that order.", "Where Ce's 4f states lie at the Fermi level, their correlation can make the real velocity and plasma frequency far lower.", "The remaining notes are on the crystal's structure and ground state.", "r²SCAN leaves the 4f electron of trivalent Ce at the Fermi level, which can make an insulator a metal. A partly filled 4f shell has several states in r²SCAN, and a calculation can end in one that is up to 0.1 eV per atom above the lowest.", "r²SCAN can give a metal moments that are too large, or that the real one lacks, and can choose the wrong order."], "caution": "Some of these results are doubtful; see the notes after them.", "values": {"plasma_frequency_eV": 0.15, "rms_fermi_velocity_1e5_m_per_s": 0.13, "resistivity_times_mean_free_path_1e-16_ohm_m2": 316, "lowest_plasma_frequency_eV": 0.02, "highest_plasma_frequency_eV": 0.19, "resistivity_times_mean_free_path_along_best_axis_1e-16_ohm_m2": 213, "resistivity_times_mean_free_path_along_worst_axis_1e-16_ohm_m2": null, "spin_polarisation_of_current_percent": 100}, "structure": {"cell": {"a": 8.091, "c": 19.662}, "sites": [["Na", "3a", 0, 0, 0], ["Na", "9e", 0.5, 0, 0], ["Li", "3b", 0, 0, 0.5], ["Ce", "9d", 0.5, 0, 0.5], ["S", "6c", 0, 0, 0.2456], ["S", "18h", 0.1632, 0.8368, 0.0913]], "relaxed_in": "r²SCAN", "starting_structure": "a calculated one from the Alexandria database"}, "ground_state": {"method": "r²SCAN", "program": "dft", "energy_above_hull_meV_per_atom": 20, "magnetic_order": "ferromagnetic", "kind_of_order_is_decided_in_this_method": false}, "notes_on_the_results": {"notes": ["The plasma frequency is 0.19 eV in the ab plane and 0.02 along c, with a root mean square of 0.15.", "The resistivity times λ is 213 × 10⁻¹⁶ Ω m² in the ab plane and 7500 along c, with a harmonic mean of 316. A product of over 999 isn't given as a value, since it is only rough, and the k-mesh's noise can make it far too low.", "The mean plasma frequency is 0.15 eV for the majority spin and 0.00 eV for the minority spin, which add in squares. In these sums the two spins have 1.16 and 0.00 states per eV and atom. With one relaxation time, the current's spin polarisation is 100%, in favour of the majority spin.", "A plasma frequency under 0.2 eV may be mostly the k-mesh's noise.", "The remaining notes are on the crystal's structure and ground state.", "The magnetic order is undecided, since the lowest states are too close to rank with confidence.", "The ground state's Fermi level lies less than 0.1 eV above a gap of about 0.9 eV, with 1 electron between them for every 16 atoms, and less than 0.1 eV below a gap of about 0.4 eV, with 2 holes between them for every 16 atoms."]}, "run_times": {"this_property": ["r²SCAN single point with band energies, 5 runs (16 atoms, 676 k-points, spin-polarised): from 29 s (bands at 65 k-points) to 83 s (bands at 320 k-points) on 16 vCPUs (AMD EPYC), summing to 4.0 min.", "BoltzTraP2, band interpolation and Boltzmann transport, 3 runs (16 atoms, 6 bands): from 3 s (32 irreducible k-points) to 3 s (189 irreducible k-points) on 4 vCPUs (AMD EPYC), summing to 9 s.", "Together these used 65 vCPU-minutes."]}}